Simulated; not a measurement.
{"formula": "FeCo2Zn", "space_group": "P4/mmm", "property": "altermagnetism and spin splitting", "method": {"name": "r²SCAN", "program": "dft", "known_error": "Its classing of a given order agreed with a second analysis for all 137 antiferromagnets in our tests, so it is as sure as the calculated order and structure."}, "notes": ["The remaining notes are on the crystal's structure and ground state.", "r²SCAN puts the magnetic metals Cr, Fe and Co too low in energy beside many of their compounds, so one that has been made can seem unstable, most of all where that element is among its competing phases.", "r²SCAN can give a metal moments that are too large, or that the real one lacks, and can choose the wrong order."], "values": {"is_altermagnet": false, "largest_spin_moment_within_a_sphere_μB": 2.98}, "structure": {"cell": {"a": 2.856, "c": 5.672}, "sites": [["Fe", "1a", 0, 0, 0], ["Co", "2h", 0.5, 0.5, 0.2391], ["Zn", "1b", 0, 0, 0.5]], "relaxed_in": "r²SCAN", "starting_structure": "a calculated one from the Alexandria database"}, "ground_state": {"method": "r²SCAN", "program": "dft", "energy_above_hull_meV_per_atom": 57, "magnetic_order": "antiferromagnetic"}, "notes_on_the_results": {"notes": ["In the calculated order, spins are parallel out to 2.86 Å, and opposed in all of the Co–Co pairs at 2.96 Å and in none at 3.94 Å. The real crystal's pattern can be another.", "It isn't an altermagnet, since a translation takes one spin's atoms to the other's, which makes the two spins' bands the same at every k-point. None of the orders that were searched is one."]}}